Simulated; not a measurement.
{"formula": "CoTa2O6", "space_group": "P4_2/mnm", "property": "permittivity and refractive index", "units": {}, "notes": ["The starting structure is a measured one from the Crystallography Open Database, with 18 atoms in the primitive cell.", "The ground states with a U are in r²SCAN+U (U = 2.3 eV on Co) and PBE+U (U = 3.32 eV on Co).", "Each ground state has the lowest of a few collinear magnetic orders, which needn't be the real crystal's.", "A method without structure_from relaxed the crystal itself. Its time sums all of its runs on this crystal, with any search of magnetic orders. A method with structure_from starts from that ground state, whose runs its time leaves out, and so does one with relaxed_again_from, which then relaxes the crystal by its own method. Runs on elements and free atoms, which many crystals share, are mostly left out too. Machines differ, so like runs' times can differ severalfold. K-points are counted before symmetry."], "caution": "Some of these results are doubtful; see the notes after them.", "calculated": {"GGAs": [{"method": "BLYP", "program": "dft", "structure_from": "BLYP", "calculation": "the dielectric response", "magnetic_order_of_its_ground_state": "antiferromagnetic", "qualified_as": {"refractive index": "of the electrons alone, at long wavelengths", "birefringence": "of the electrons alone, at long wavelengths; in size"}, "caution": "Some of these results are doubtful; see the notes after them.", "values": {"static permittivity": 40.5, "electronic permittivity": 6.55, "refractive index": 2.56, "birefringence": 0.0812}, "details": {"static permittivity": "a mean over directions, with 41.1 along a and 39.4 along c of the calculated P4_2/mnm cell", "electronic permittivity": "a mean over directions, with 6.41 along a and 6.83 along c of the calculated P4_2/mnm cell", "refractive index": "a mean over directions, with 2.53 along a and 2.61 along c of the calculated P4_2/mnm cell"}, "vCPU_hours": 65, "longest_run": "BLYP DFPT Γ-point phonons, permittivity and Born charges with their ground state (36 atoms, 90 k-points, 360-point k-mesh for the field's response in a reduced basis, spin-polarised): 2.0 h on 32 vCPUs (AMD EPYC)", "notes_on_the_results": {"notes": ["In BLYP, whose gaps are usually too narrow, the least direct gap is only 0.67 eV, so the index and the figures that follow from it may be too large."]}}, {"method": "PBE", "program": "dft", "structure_from": "PBE", "calculation": "the dielectric response", "magnetic_order_of_its_ground_state": "antiferromagnetic", "qualified_as": {"refractive index": "of the electrons alone, at long wavelengths", "birefringence": "of the electrons alone, at long wavelengths; in size"}, "caution": "Some of these results are doubtful; see the notes after them.", "values": {"static permittivity": 38.1, "electronic permittivity": 6.76, "refractive index": 2.6, "birefringence": 0.0895}, "details": {"static permittivity": "a mean over directions, with 38.3 along a and 37.9 along c of the calculated P4_2/mnm cell", "electronic permittivity": "a mean over directions, with 6.6 along a and 7.07 along c of the calculated P4_2/mnm cell", "refractive index": "a mean over directions, with 2.57 along a and 2.66 along c of the calculated P4_2/mnm cell"}, "vCPU_hours": 34, "longest_run": "PBE DFPT Γ-point phonons, permittivity and Born charges with their ground state (36 atoms, 90 k-points, 360-point k-mesh for the field's response in a reduced basis, spin-polarised): 64 min on 32 vCPUs (AMD EPYC)", "notes_on_the_results": {"notes": ["In PBE, whose gaps are usually too narrow, the least direct gap is only 0.61 eV, so the index and the figures that follow from it may be too large."]}}, {"method": "revPBE", "program": "dft", "structure_from": "revPBE", "calculation": "the dielectric response", "magnetic_order_of_its_ground_state": "antiferromagnetic", "qualified_as": {"refractive index": "of the electrons alone, at long wavelengths", "birefringence": "of the electrons alone, at long wavelengths; in size"}, "caution": "Some of these results are doubtful; see the notes after them.", "values": {"static permittivity": 41.1, "electronic permittivity": 6.48, "refractive index": 2.55, "birefringence": 0.089}, "details": {"static permittivity": "a mean over directions, with 41.8 along a and 39.6 along c of the calculated P4_2/mnm cell", "electronic permittivity": "a mean over directions, with 6.33 along a and 6.78 along c of the calculated P4_2/mnm cell", "refractive index": "a mean over directions, with 2.52 along a and 2.6 along c of the calculated P4_2/mnm cell"}, "vCPU_hours": 40, "longest_run": "revPBE DFPT Γ-point phonons, permittivity and Born charges with their ground state (36 atoms, 90 k-points, 360-point k-mesh for the field's response in a reduced basis, spin-polarised): 76 min on 32 vCPUs (AMD EPYC)", "notes_on_the_results": {"notes": ["In revPBE, whose gaps are usually too narrow, the least direct gap is only 0.74 eV, so the index and the figures that follow from it may be too large."]}}, {"method": "RPBE", "program": "dft", "structure_from": "RPBE", "calculation": "the dielectric response", "magnetic_order_of_its_ground_state": "antiferromagnetic", "qualified_as": {"refractive index": "of the electrons alone, at long wavelengths", "birefringence": "of the electrons alone, at long wavelengths; in size"}, "caution": "Some of these results are doubtful; see the notes after them.", "values": {"static permittivity": 42.4, "electronic permittivity": 6.4, "refractive index": 2.53, "birefringence": 0.0889}, "details": {"static permittivity": "a mean over directions, with 43.5 along a and 40.3 along c of the calculated P4_2/mnm cell", "electronic permittivity": "a mean over directions, with 6.25 along a and 6.7 along c of the calculated P4_2/mnm cell", "refractive index": "a mean over directions, with 2.5 along a and 2.59 along c of the calculated P4_2/mnm cell"}, "vCPU_hours": 64, "longest_run": "RPBE DFPT Γ-point phonons, permittivity and Born charges with their ground state (36 atoms, 90 k-points, 360-point k-mesh for the field's response in a reduced basis, spin-polarised): 2.0 h on 32 vCPUs (Intel Xeon)", "notes_on_the_results": {"notes": ["In RPBE, whose gaps are usually too narrow, the least direct gap is only 0.78 eV, so the index and the figures that follow from it may be too large.", "The lowest frequency is too near zero to tell whether the crystal would distort, since for such a vibration a real one under 20 cm⁻¹ can't be told from an imaginary one."]}}], "GGAs with dispersion forces": [{"method": "PBE+D3", "program": "dft", "structure_from": "PBE+D3", "calculation": "the dielectric response", "magnetic_order_of_its_ground_state": "antiferromagnetic", "qualified_as": {"refractive index": "of the electrons alone, at long wavelengths", "birefringence": "of the electrons alone, at long wavelengths; in size"}, "caution": "Some of these results are doubtful; see the notes after them.", "values": {"static permittivity": 36.6, "electronic permittivity": 6.72, "refractive index": 2.59, "birefringence": 0.0798}, "details": {"static permittivity": "a mean over directions, with 36.4 along a and 37.2 along c of the calculated P4_2/mnm cell", "electronic permittivity": "a mean over directions, with 6.58 along a and 6.99 along c of the calculated P4_2/mnm cell", "refractive index": "a mean over directions, with 2.56 along a and 2.64 along c of the calculated P4_2/mnm cell"}, "vCPU_hours": 60, "longest_run": "PBE+D3 DFPT Γ-point phonons, permittivity and Born charges with their ground state (36 atoms, 90 k-points, 360-point k-mesh for the field's response in a reduced basis, spin-polarised): 1.9 h on 32 vCPUs (Intel Xeon)", "notes_on_the_results": {"notes": ["In PBE+D3, whose gaps are usually too narrow, the least direct gap is only 0.61 eV, so the index and the figures that follow from it may be too large.", "D3's coefficients change steeply with this crystal's size, which may have given it a false cell, energy, modulus or magnetic order."]}}, {"method": "revPBE+D3", "program": "dft", "structure_from": "revPBE+D3", "calculation": "the dielectric response", "magnetic_order_of_its_ground_state": "antiferromagnetic", "qualified_as": {"refractive index": "of the electrons alone, at long wavelengths", "birefringence": "of the electrons alone, at long wavelengths; in size"}, "caution": "Some of these results are doubtful; see the notes after them.", "values": {"static permittivity": 36.7, "electronic permittivity": 6.55, "refractive index": 2.56, "birefringence": 0.0774}, "details": {"static permittivity": "a mean over directions, with 36.4 along a and 37.2 along c of the calculated P4_2/mnm cell", "electronic permittivity": "a mean over directions, with 6.42 along a and 6.82 along c of the calculated P4_2/mnm cell", "refractive index": "a mean over directions, with 2.53 along a and 2.61 along c of the calculated P4_2/mnm cell"}, "vCPU_hours": 67, "longest_run": "revPBE+D3 DFPT Γ-point phonons, permittivity and Born charges with their ground state (36 atoms, 90 k-points, 360-point k-mesh for the field's response in a reduced basis, spin-polarised): 2.1 h on 32 vCPUs (Intel Xeon)", "notes_on_the_results": {"notes": ["In revPBE+D3, whose gaps are usually too narrow, the least direct gap is only 0.71 eV, so the index and the figures that follow from it may be too large.", "D3's coefficients change steeply with this crystal's size, which may have given it a false cell, energy, modulus or magnetic order."]}}], "meta-GGAs": [{"method": "r²SCAN+D3, with HSE06's ε∞", "program": "dft", "structure_from": "r²SCAN+D3", "calculation": "the dielectric response", "magnetic_order_of_its_ground_state": "antiferromagnetic", "caution": "Some of these results are doubtful; see the notes after them.", "values": {"static permittivity": 31.2}, "details": {"static permittivity": "a mean over directions, with 30.9 along a and 31.7 along c of the calculated P4_2/mnm cell"}, "vCPU_hours": 104, "longest_run": "r²SCAN+D3 finite-difference Γ-point phonons with their ground state (36 atoms, 32 k-points, spin-polarised): 78 min on 16 vCPUs (AMD EPYC)", "time_is_shared_with": ["HSE06"]}, {"method": "r²SCAN+D4, with HSE06's ε∞", "program": "dft", "structure_from": "r²SCAN+D4", "calculation": "the dielectric response", "magnetic_order_of_its_ground_state": "antiferromagnetic", "caution": "Some of these results are doubtful; see the notes after them.", "values": {"static permittivity": 30.7}, "details": {"static permittivity": "a mean over directions, with 30.5 along a and 31 along c of the calculated P4_2/mnm cell"}, "vCPU_hours": 76, "longest_run": "r²SCAN+D4 finite-difference Γ-point phonons with their ground state (36 atoms, 32 k-points, spin-polarised): 47 min on 16 vCPUs (AMD EPYC)", "time_is_shared_with": ["HSE06"]}, {"method": "r²SCAN+rVV10, with HSE06's ε∞", "program": "dft", "structure_from": "r²SCAN+rVV10", "calculation": "the dielectric response", "magnetic_order_of_its_ground_state": "antiferromagnetic", "caution": "Some of these results are doubtful; see the notes after them.", "values": {"static permittivity": 30.1}, "details": {"static permittivity": "a mean over directions, with 29.9 along a and 30.5 along c of the calculated P4_2/mnm cell"}, "vCPU_hours": 107, "longest_run": "r²SCAN+rVV10 finite-difference Γ-point phonons with their ground state (36 atoms, 32 k-points, spin-polarised): 2.0 h on 16 vCPUs (AMD EPYC)", "time_is_shared_with": ["HSE06"]}, {"method": "r²SCAN, with HSE06's ε∞", "program": "dft", "structure_from": "r²SCAN", "calculation": "the dielectric response", "magnetic_order_of_its_ground_state": "antiferromagnetic", "caution": "Some of these results are doubtful; see the notes after them.", "values": {"static permittivity": 31.1}, "details": {"static permittivity": "a mean over directions, with 31 along a and 31.4 along c of the calculated P4_2/mnm cell"}, "vCPU_hours": 81, "longest_run": "r²SCAN finite-difference Γ-point phonons with their ground state (36 atoms, 32 k-points, spin-polarised): 40 min on 16 vCPUs (AMD EPYC)", "time_is_shared_with": ["HSE06"]}], "functionals with a Hubbard U": [{"method": "PBE+U", "program": "dft", "structure_from": "PBE+U", "calculation": "the dielectric response", "magnetic_order_of_its_ground_state": "antiferromagnetic", "qualified_as": {"refractive index": "of the electrons alone, at long wavelengths", "birefringence": "of the electrons alone, at long wavelengths; in size"}, "values": {"static permittivity": 35.2, "electronic permittivity": 5.7, "refractive index": 2.39, "birefringence": 0.0802}, "details": {"static permittivity": "a mean over directions, with 35.1 along a and 35.4 along c of the calculated P4_2/mnm cell", "electronic permittivity": "a mean over directions, with 5.57 along a and 5.95 along c of the calculated P4_2/mnm cell", "refractive index": "a mean over directions, with 2.36 along a and 2.44 along c of the calculated P4_2/mnm cell"}, "vCPU_hours": 37, "longest_run": "PBE+U DFPT Γ-point phonons, permittivity and Born charges with their ground state (36 atoms, 32 k-points, 32-point k-mesh for the field's response in a reduced basis, spin-polarised): 2.3 h on 16 vCPUs (Intel Xeon)"}, {"method": "r²SCAN+U, with HSE06's ε∞", "program": "dft", "structure_from": "r²SCAN+U", "calculation": "the dielectric response", "magnetic_order_of_its_ground_state": "antiferromagnetic", "caution": "Some of these results are doubtful; see the notes after them.", "values": {"static permittivity": 30.6}, "vCPU_hours": 81, "longest_run": "HSE06 DFPT permittivity and Born charges with their ground state (36 atoms, 12 k-points, spin-polarised): 58 min on 32 vCPUs (AMD EPYC)", "time_is_shared_with": ["HSE06"]}], "hybrid functionals": [{"method": "HSE06", "program": "dft", "structure_from": "r²SCAN+U", "calculation": "the dielectric response", "magnetic_order_of_its_ground_state": "antiferromagnetic", "qualified_as": {"electronic permittivity": "on the structure from r²SCAN+U", "refractive index": "on the structure from r²SCAN+U, of the electrons alone, at long wavelengths", "birefringence": "on the structure from r²SCAN+U, of the electrons alone, at long wavelengths; in size"}, "caution": "Some of these results are doubtful; see the notes after them.", "values": {"electronic permittivity": 4.81, "refractive index": 2.19, "birefringence": 0.0802}, "details": {"electronic permittivity": "a mean over directions, with 4.69 along a and 5.05 along c of the calculated P4_2/mnm cell", "refractive index": "a mean over directions, with 2.17 along a and 2.25 along c of the calculated P4_2/mnm cell"}, "vCPU_hours": 33, "longest_run": "HSE06 DFPT permittivity and Born charges with their ground state (36 atoms, 12 k-points, spin-polarised): 58 min on 32 vCPUs (AMD EPYC)", "time_is_shared_with": ["r²SCAN+U, with HSE06's ε∞"]}, {"method": "HSE06", "program": "dft", "structure_from": "r²SCAN", "calculation": "the dielectric response", "magnetic_order_of_its_ground_state": "antiferromagnetic", "qualified_as": {"electronic permittivity": "on the structure from r²SCAN", "refractive index": "on the structure from r²SCAN, of the electrons alone, at long wavelengths", "birefringence": "on the structure from r²SCAN, of the electrons alone, at long wavelengths; in size"}, "caution": "Some of these results are doubtful; see the notes after them.", "values": {"electronic permittivity": 4.84, "refractive index": 2.2, "birefringence": 0.0803}, "details": {"electronic permittivity": "a mean over directions, with 4.72 along a and 5.08 along c of the calculated P4_2/mnm cell", "refractive index": "a mean over directions, with 2.17 along a and 2.25 along c of the calculated P4_2/mnm cell"}, "vCPU_hours": 18, "longest_run": "HSE06 DFPT permittivity and Born charges with their ground state (36 atoms, 12 k-points, spin-polarised): 33 min on 32 vCPUs (AMD EPYC)", "time_is_shared_with": ["r²SCAN, with HSE06's ε∞"]}, {"method": "HSE06", "program": "dft", "structure_from": "r²SCAN+rVV10", "calculation": "the dielectric response", "magnetic_order_of_its_ground_state": "antiferromagnetic", "qualified_as": {"electronic permittivity": "on the structure from r²SCAN+rVV10", "refractive index": "on the structure from r²SCAN+rVV10, of the electrons alone, at long wavelengths", "birefringence": "on the structure from r²SCAN+rVV10, of the electrons alone, at long wavelengths; in size"}, "caution": "Some of these results are doubtful; see the notes after them.", "values": {"electronic permittivity": 4.86, "refractive index": 2.2, "birefringence": 0.0798}, "details": {"electronic permittivity": "a mean over directions, with 4.74 along a and 5.09 along c of the calculated P4_2/mnm cell", "refractive index": "a mean over directions, with 2.18 along a and 2.26 along c of the calculated P4_2/mnm cell"}, "vCPU_hours": 29, "longest_run": "HSE06 DFPT permittivity and Born charges with their ground state (36 atoms, 12 k-points, spin-polarised): 53 min on 32 vCPUs (AMD EPYC)", "time_is_shared_with": ["r²SCAN+rVV10, with HSE06's ε∞"]}, {"method": "HSE06", "program": "dft", "structure_from": "r²SCAN+D3", "calculation": "the dielectric response", "magnetic_order_of_its_ground_state": "antiferromagnetic", "qualified_as": {"electronic permittivity": "on the structure from r²SCAN+D3", "refractive index": "on the structure from r²SCAN+D3, of the electrons alone, at long wavelengths", "birefringence": "on the structure from r²SCAN+D3, of the electrons alone, at long wavelengths; in size"}, "caution": "Some of these results are doubtful; see the notes after them.", "values": {"electronic permittivity": 4.81, "refractive index": 2.19, "birefringence": 0.0743}, "details": {"electronic permittivity": "a mean over directions, with 4.7 along a and 5.03 along c of the calculated P4_2/mnm cell", "refractive index": "a mean over directions, with 2.17 along a and 2.24 along c of the calculated P4_2/mnm cell"}, "vCPU_hours": 29, "longest_run": "HSE06 DFPT permittivity and Born charges with their ground state (36 atoms, 12 k-points, spin-polarised): 54 min on 32 vCPUs (Intel Xeon)", "time_is_shared_with": ["r²SCAN+D3, with HSE06's ε∞"]}, {"method": "HSE06", "program": "dft", "structure_from": "r²SCAN+D4", "calculation": "the dielectric response", "magnetic_order_of_its_ground_state": "antiferromagnetic", "qualified_as": {"electronic permittivity": "on the structure from r²SCAN+D4", "refractive index": "on the structure from r²SCAN+D4, of the electrons alone, at long wavelengths", "birefringence": "on the structure from r²SCAN+D4, of the electrons alone, at long wavelengths; in size"}, "caution": "Some of these results are doubtful; see the notes after them.", "values": {"electronic permittivity": 4.84, "refractive index": 2.2, "birefringence": 0.0798}, "details": {"electronic permittivity": "a mean over directions, with 4.73 along a and 5.08 along c of the calculated P4_2/mnm cell", "refractive index": "a mean over directions, with 2.17 along a and 2.25 along c of the calculated P4_2/mnm cell"}, "vCPU_hours": 20, "longest_run": "HSE06 DFPT permittivity and Born charges with their ground state (36 atoms, 12 k-points, spin-polarised): 37 min on 32 vCPUs (Intel Xeon)", "time_is_shared_with": ["r²SCAN+D4, with HSE06's ε∞"]}, {"method": "HSEsol", "program": "dft", "structure_from": "HSEsol", "calculation": "the dielectric response", "magnetic_order_of_its_ground_state": "antiferromagnetic", "qualified_as": {"refractive index": "of the electrons alone, at long wavelengths", "birefringence": "of the electrons alone, at long wavelengths; in size"}, "values": {"static permittivity": 28.3, "electronic permittivity": 4.85, "refractive index": 2.2, "birefringence": 0.0868}, "details": {"static permittivity": "a mean over directions, with 28.4 along a and 28.2 along c of the calculated P4_2/mnm cell", "electronic permittivity": "a mean over directions, with 4.73 along a and 5.11 along c of the calculated P4_2/mnm cell", "refractive index": "a mean over directions, with 2.17 along a and 2.26 along c of the calculated P4_2/mnm cell"}, "vCPU_hours": 93, "longest_run": "HSEsol DFPT Γ-point phonons with their ground state (36 atoms, 8 k-points, spin-polarised): 2.4 h on 32 vCPUs (AMD EPYC)"}]}, "without_a_value": [{"methods": ["the dielectric response, on HSE06"], "why": "It ran, and gave no value of this that we count. Its report says: This tool's values are printed only as calculated, and are too unsure to count as results. The response to a field didn't converge with the k-points of our usual mesh, and a run on a finer one gave no result. "}, {"methods": ["the dielectric response, on HSE06+D3"], "why": "It ran, and gave no value of this that we count. Its report says: This tool's values are printed only as calculated, and are too unsure to count as results. The response to a field didn't converge with the k-points of our usual mesh, and a run on a finer one gave no result. "}, {"methods": ["the dielectric response, on PBE0"], "why": "It ran, and gave no value of this that we count. Its report says: This tool's values are printed only as calculated, and are too unsure to count as results. The response to a field didn't converge with the k-points of our usual mesh, and a run on a finer one gave no result. "}, {"methods": ["the dielectric response, on B3LYP"], "why": "It ran, and gave no value of this that we count. Its report says: This tool's values are printed only as calculated, and are too unsure to count as results. The response to a field didn't converge with the k-points of our usual mesh, and a run on a finer one gave no result. "}, {"methods": ["the dielectric response, on r²SCANh"], "why": "It ran, and gave no value of this that we count. Its report says: A magnet's response isn't set up here in r²SCANh."}, {"methods": ["the dielectric response, on r²SCAN0"], "why": "It ran, and gave no value of this that we count. Its report says: A magnet's response isn't set up here in r²SCAN0."}, {"methods": ["the dielectric response, on LDA"], "why": "Our set-up doesn't run it: A permittivity needs an insulator, and this crystal has no gap, or almost none. That goes by its ground state in LDA, and not by the real crystal."}, {"methods": ["the dielectric response, on PBEsol"], "why": "It ran, and gave no value of this that we count. Its report says: This tool's values are printed only as calculated, and are too unsure to count as results. In PBEsol the least direct gap is only 0.29 eV, which is under the limit that we set for relying on the response to a field."}], "notes_on_the_results": {"notes_on_several_methods": [{"methods": ["r²SCAN+D3, with HSE06's ε∞", "r²SCAN+D4, with HSE06's ε∞", "r²SCAN+rVV10, with HSE06's ε∞", "r²SCAN, with HSE06's ε∞", "r²SCAN+U, with HSE06's ε∞", "HSE06"], "note": "The field's k-mesh was a little too coarse. So the response is corrected by half of the change that PBEsol+U shows from that mesh to a converged one, since HSE06's electronic permittivity changed by about that share in our tests."}]}}